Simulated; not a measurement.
{"formula": "TmFe4Ge2", "space_group": "Pnnm", "property": "magnetic ground state among collinear orders", "method": {"name": "r²SCAN", "program": "our DFT code", "known_error": "On metals of V to Ni other than oxides and halides in our tests, it told rightly whether a magnet has a net moment or is an antiferromagnet in 82 of 96, made strong magnets' net moments 14% too large on average, and gave moments to 13 of 22 that have no magnetic order. Its competing phases and elements may have used any of our builds. Put on one zero, their energies agreed within 0.13 meV per atom in nine of ten, but about one magnetic run in fifty ended in another state."}, "notes": ["The moments are spins alone, and a site's is that within a sphere whose radius is about 0.4 of its atom's shortest bond.", "A label such as Fe1 counts that element's sites, in the structure's order.", "Moments that are too large can reverse the polarisation's sign, as they do in iron.", "Tm is calculated as trivalent, with its 4f electrons held in the core, so their moment and levels are left out. Its PAW file is pslibrary's, regenerated with an added f projector that was set by agreement with VASP.", "r²SCAN puts the magnetic metals Cr, Fe and Co too low in energy beside many of their compounds, so one that has been made can seem unstable, most of all where that element is among its competing phases.", "In our tests r²SCAN made most magnetic metals' net moments too large, a few by over half. A weak moment can be several times too large, and even a large one may not be real."], "caution": "Some of these results are doubtful; see the notes after them.", "values": {"magnetic_order_without_4f_moments": "ferromagnetic", "kind_of_order_is_decided_in_this_method": true, "net_moment_without_4f_moments_μB_per_formula_unit": 9.67, "magnetisation_without_4f_moments_T": 1.09, "site_moments_without_4f_moments_μB": {"Tm": -0.1, "Fe1": 2.66, "Fe2": 2.51, "Ge": -0.05}, "spin_polarisation_at_fermi_level_percent_without_4f_moments": -12, "list_of_orders": [{"order": "parallel spins", "energy_meV_per_magnetic_atom": 0}, {"order": "spins opposed in none of the Fe2–Fe2 pairs at 2.39 Å, none of the Fe1–Fe2 pairs at 2.44 Å, half at 2.65 Å and none of the Fe1–Fe1 pairs at 2.67 Å", "energy_meV_per_magnetic_atom": 31}, {"order": "spins opposed in none of the Fe2–Fe2 pairs at 2.39 Å, none of the Fe1–Fe2 pairs at 2.44 Å, all at 2.65 Å and none of the Fe1–Fe1 pairs at 2.67 Å", "energy_meV_per_magnetic_atom": 39}, {"order": "spins opposed in all of the Fe2–Fe2 pairs at 2.39 Å, none of the Fe1–Fe2 pairs at 2.44 Å, none at 2.65 Å and all of the Fe1–Fe1 pairs at 2.67 Å", "energy_meV_per_magnetic_atom": 56}]}, "structure": {"cell": {"a": 6.652, "b": 7.66, "c": 4.053}, "sites": [["Tm", "2a", 0, 0, 0], ["Fe", "4g", 0.1416, 0.3762, 0], ["Fe", "4g", 0.4392, 0.147, 0], ["Ge", "4g", 0.2533, 0.684, 0]], "relaxed_in": "r²SCAN", "starting_structure": "a calculated one from the Materials Project"}, "ground_state": {"method": "r²SCAN", "program": "our DFT code", "energy_above_hull_meV_per_atom": 31}, "notes_on_the_results": {"notes": ["By their coarse meshes of k-points, the list's energies can be several meV off.", "The polarisation is averaged over about 0.1 eV, and is negative since it favours the minority spin.", "This is the lowest state found from 26 collinear starts. The list's distances and energies, per Fe, are from rougher runs with fewer k-points, on the structure relaxed from parallel spins. With the two compared states relaxed and with the full k-points, the best other state lies 20 meV per Fe higher. The list leaves out further states, from +77 up."]}}